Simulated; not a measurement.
{"material": "amorphous Si₃₅Sr₂₄Ti₂₂Al₁₉ oxide", "nominal_atomic_percent": {"Al": 7.13, "O": 62.48, "Si": 13.13, "Sr": 9.01, "Ti": 8.26}, "how_its_cells_were_made": "The learned potential PET-MAD-S 1.6 cooled 6 melts of about 99 atoms (starting temperature 3700 to 4400 K) at 80 to 97 K/ps, with its pressure corrected to DFT's, to 45% of their starting temperature, and then to 300 K in a few ps. VASP, in r²SCAN+rVV10 without spin, then relaxed each glass's atoms and volume at 0 K. Springs kept the hot anions from pairing. So fast a quench leaves more disorder than a real glass has, and the composition may really crystallise or unmix.", "cell": "Number 4 of 6. One cell's values scatter about the glass's.", "atoms_in_the_cell": {"Al": 6, "O": 60, "Si": 13, "Sr": 9, "Ti": 8}, "structure": {"method": "A learned potential's quench, last relaxed in r²SCAN+rVV10 by our DFT code.", "cubic_cell_side_angstrom": 10.902, "positions_angstrom": {"Al": [[0.22, 4.86, 0.01], [6.79, 10.13, 1.9], [6.38, 5.74, 8.9], [0.51, 6.51, 8.38], [9.52, 4.69, 4.42], [1.53, 9.41, 4.03]], "O": [[4.95, 8.16, 10.78], [7.23, 9.05, 0.58], [6.45, 6.53, 1.44], [5.69, 9.79, 3.31], [2.17, 2.6, 8.87], [10.72, 1.16, 8.81], [3.14, 0.61, 10.75], [5.28, 8.21, 5.86], [5.11, 10.58, 9.05], [7.56, 0.69, 9.38], [2.65, 8.86, 10.24], [8.01, 0.53, 1.85], [0.64, 0.96, 0.32], [3.4, 6.43, 1.34], [5.17, 10.73, 1.0], [9.56, 9.57, 6.82], [1.99, 10.53, 8.45], [7.09, 7.09, 9.77], [8.43, 0.53, 4.54], [7.75, 4.9, 8.3], [0.85, 5.81, 2.07], [7.05, 3.83, 0.8], [9.71, 2.95, 4.35], [3.03, 4.44, 3.46], [9.84, 6.52, 7.66], [1.32, 9.26, 5.86], [5.17, 6.29, 7.74], [8.93, 1.85, 7.02], [4.03, 2.04, 5.45], [4.98, 1.49, 2.88], [8.75, 4.73, 5.94], [0.27, 5.31, 4.55], [10.75, 3.83, 9.46], [2.46, 1.68, 2.18], [1.69, 7.84, 8.11], [0.07, 9.2, 9.79], [0.56, 6.41, 10.14], [1.76, 7.64, 3.67], [9.01, 7.06, 1.22], [1.64, 5.15, 8.0], [5.31, 4.77, 9.92], [0.27, 0.7, 6.16], [5.61, 1.92, 7.8], [9.99, 9.46, 1.75], [8.27, 5.06, 3.21], [1.64, 10.11, 2.3], [10.09, 7.38, 3.49], [8.01, 9.0, 3.12], [5.51, 2.08, 10.38], [6.59, 2.6, 5.42], [9.62, 4.45, 0.82], [10.62, 9.92, 4.26], [5.47, 5.8, 5.0], [1.83, 4.18, 0.31], [0.43, 3.04, 7.01], [3.2, 10.1, 4.37], [7.43, 6.91, 6.61], [4.41, 3.47, 1.18], [5.62, 0.15, 5.83], [10.79, 1.18, 2.69]], "Si": [[6.47, 7.65, 0.26], [1.05, 3.71, 8.39], [5.63, 3.63, 0.08], [8.52, 5.74, 7.15], [10.5, 1.64, 7.29], [1.47, 9.11, 9.1], [10.79, 10.0, 5.91], [5.77, 6.72, 6.27], [6.04, 1.07, 9.14], [0.58, 6.51, 3.52], [5.42, 1.76, 6.21], [9.18, 8.18, 2.36], [1.19, 0.69, 1.83]], "Sr": [[3.56, 9.54, 6.81], [8.7, 9.28, 9.24], [3.29, 6.27, 9.71], [1.6, 2.9, 4.67], [7.49, 9.3, 5.47], [4.49, 7.44, 3.37], [5.42, 3.88, 3.65], [9.12, 2.16, 10.73], [0.99, 8.09, 0.96]], "Ti": [[8.42, 2.16, 5.31], [4.1, 1.55, 1.26], [9.39, 0.0, 2.94], [2.6, 4.93, 1.78], [1.59, 1.06, 9.62], [8.17, 5.35, 1.47], [4.69, 0.15, 4.13], [4.27, 9.89, 10.54]]}}, "density": {"method": "The volume that VASP's r²SCAN+rVV10 gave after the learned potential's quench.", "known_error": "It was 4% from the measured density (root mean square) in 45 oxide glasses and dense films.", "g_per_cm3": 3.41}, "thermal_conductivity": {"method": "Calculated by the harmonic theory of Allen and Feldman, in r²SCAN+rVV10 without spin, by our plane-wave PAW DFT code. That relaxed the cell's atoms again at its volume, to 0.003 eV/Å, and found its force constants by perturbation theory, at 500 eV and Γ. They were interpolated to 4×4×4 wavevectors, with the long-ranged forces of the Born charges. A mode's diffusivity sums its couplings to the others by the heat flux, and we gave that sum's delta function a Gaussian's standard deviation of 1.3 meV, which is four spacings of the lower half of the modes. The modes have Bose–Einstein statistics, and the structure is frozen at every temperature. Anharmonicity, the long free paths of sound waves, any electrons' heat and a film's interfaces are left out.", "known_error": "It usually reads low, and it failed its check on films. For about 55 bulk oxide glasses at room temperature, it gave a median 0.8 of the measured value, and 0.65 to 1.1 for eight in ten. About a quarter of those were measured as diffusivities, which we multiplied by our own heat capacities. For 19 oxide and nitride films the median was 0.8 too, but that range was 0.5 to 1.6, and it predicted the changes between one laboratory's films no better than assuming none. In–Zn and In–Ga–Zn oxides read 0.45 to 0.75, and no oxide of Hf or Zr could be checked. Other temperatures are nearly unchecked, and the cold values can be much lower still, as Si₃N₄'s was at 100 K.", "cautions": ["Some of these results are doubtful; see the notes after them."], "at_300_k_w_per_m_k": 0.778, "along_x_y_and_z_at_300_k_w_per_m_k": [0.741, 0.769, 0.826], "by_temperature_w_per_m_k": {"100 K": 0.412, "150 K": 0.556, "200 K": 0.655, "250 K": 0.726, "300 K": 0.778, "400 K": 0.848, "500 K": 0.89, "600 K": 0.917}, "notes_on_the_results": {"cautions": ["In this cell, some interpolated modes away from Γ are imaginary, and are left out."]}}, "dielectric_response": {"method": "Perturbation theory in r²SCAN+rVV10 by our DFT code, on a shifted 2×2×2 mesh, with the ions' part from the harmonic modes at Γ. One soft mode can dominate that part in a cell.", "known_error": "These weren't themselves checked against measurements. In 356 oxide cells both constants were a median 2% above those of a method in VASP, whose static constant erred by about 25% against measured oxides. That one was 1.6 to 1.8 times too high for five of nine films with much La or Zr, and only 0.4 to 0.6 of the four highest measured constants, those of Nb₂O₅, SrTa₂O₆, LaLuO₃ and a bismuth borate.", "electronic_dielectric_constant": 3.03, "static_dielectric_constant": 11.8, "mean_born_charges_e": {"Al": 2.84, "O": -1.9, "Si": 3.21, "Sr": 2.53, "Ti": 4.03}}, "run_times": ["r²SCAN+rVV10 relaxation, perturbation theory with a field and Allen–Feldman sums in our DFT code (96 atoms): 409 s on 16 vCPUs (AMD EPYC)."]}